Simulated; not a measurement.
{"formula": "Ca3Fe2Si3O12", "space_group": "Ia-3d", "property": "the thermal expansion, the Grüneisen parameter, and the volume and bulk modulus when warm", "method": {"name": "quasi-harmonic phonons, starting from the crystal as relaxed in r²SCAN+U (U = 2.5 eV on Fe)", "program": "The DFT code; the learned potential PET-OMat", "settings": {"functional": "r2SCAN+U", "axes": false}, "run_in": "r²SCAN+U", "by_quantity": ["bulk modulus: r²SCAN+U, Reuss's bound at 300 K", "Grüneisen parameter, linear thermal expansion: r²SCAN+U, quasi-harmonic to first order, at 300 K", "heat capacity: r²SCAN+U, quasi-harmonic to first order, at constant pressure, with the electrons' part, if any, at 300 K", "mean linear thermal expansion: r²SCAN+U, quasi-harmonic to first order"], "in_general": "Phonons at a few wavevectors are calculated with the crystal pulled and pushed, after relaxing it in the chosen functional. Grüneisen's relation gives the expansion, at the volume of 0 K. Further anharmonicity and magnetic disorder are left out. For 50 simple crystals at 300 K, PBEsol and r²SCAN were typically 5–10% off measurement, and one time in ten a quarter off (Adachi, 2009; Corruccini and Gniewek, 1961; others). The DFT code gives the forces and stresses. Our own scripts take the compliance and the phonons by finite differences, and sum over the modes. Learned potentials, on structures that they relaxed, usually guide the choice of wavevectors and swelling.", "caveats": ["Learned potentials only chose its wavevectors and screened its stability.", "This first-order formula was chosen here over the full quasi-harmonic one because it matched measured expansions better, and this crystal may have been among those compared."]}, "values": {"mean_linear_thermal_expansion_at_300_K_by_r²SCAN+U_in_10⁻⁶/K": 7.6, "mean_linear_thermal_expansion_from_300_to_1000_K_by_r²SCAN+U_in_10⁻⁶/K": 9.2, "mean_Grüneisen_parameter_at_300_K_by_r²SCAN+U": 1.32, "thermal_pressure_coefficient_at_300_K_by_r²SCAN+U_in_MPa/K": 3.44, "Reuss_bulk_modulus_at_300_K_by_r²SCAN+U_in_GPa": "148.4 (and 155.2 at 0 K without vibrations)", "heat_capacity_at_constant_pressure_at_300_K_by_r²SCAN+U_in_J/(K·mol_of_atoms)": 17.6, "volume_at_300_K_with_vibrations_by_r²SCAN+U_in_Å³_per_atom": "11.12 (and 10.99 without them)", "mean_linear_thermal_expansion_at_300_K_in_the_full_quasi-harmonic_approximation_by_r²SCAN+U_in_10⁻⁶/K": 7.9, "share_of_the_positive_part_of_the_expansion_at_300_K_that_modes_with_a_negative_Grüneisen_parameter_cancel_by_r²SCAN+U_in_%": 0}, "structure": {"cell": {"a": 12.071}, "sites": [["Ca", "24c", 0.125, 0, 0.25], ["Fe", "16a", 0, 0, 0], ["Si", "24d", 0.375, 0, 0.25], ["O", "96h", 0.0395, 0.049, 0.6558]], "relaxed_in": "r²SCAN+U (U = 2.5 eV on Fe)", "starting_structure": "a measured one from the Crystallography Open Database"}, "notes_on_the_results": {"notes": ["Thermal expansion, quasi-harmonic to first order, in the DFT code with r²SCAN+U. The phonons are frozen waves at one special wavevector, in a supercell of 160 atoms, with the crystal pulled and pushed by up to 0.8%. The wavevectors were chosen by the learned potential PET-OMat, which gives 9.1 × 10⁻⁶/K for the mean coefficient, on a structure that the potential relaxed and DFT didn't. In our tests on smaller cells such a set typically missed a denser one's mean coefficient by 1%, and one time in ten by 4%.", "At 300 K the mean linear coefficient is 7.6 × 10⁻⁶/K. The mean coefficient is 2.9 at 100 K, 6.1 at 200 K, 8.5 at 400 K, 9.0 at 500 K, 9.5 at 700 K, 9.8 at 1000 K and 9.9 at 1300 K, and averages 9.2 from 300 to 1000 K. The modes and the stiffness are kept as at 0 K, so a real crystal's coefficient usually rises further when hot.", "At 300 K the coefficient is the mean Grüneisen parameter, 1.32, times the heat capacity, 2.61 J/(K cm³), over three times the bulk modulus, 150.5 GPa by Reuss's bound, all at the volume that zero-point motion gives at 0 K. The first two multiply to the thermal pressure coefficient, by which the pressure rises at fixed volume: 3.44 MPa/K. The full quasi-harmonic approximation, which lets the crystal soften as it swells and here, as a simplification, takes each frequency as a straight line in the strain, gives 7.9 × 10⁻⁶/K, and in insulators tends to overshoot.", "The lowest third of the modes, at 207 cm⁻¹ on average and with 34% of their kinetic energy on Ca, have a Grüneisen parameter of 1.66, and add 4.2 × 10⁻⁶/K to the mean coefficient. For the middle third (373 cm⁻¹, 74% on O) those are 1.21 and 2.6, and for the highest (732 cm⁻¹, 73% on O) 0.77 and 0.9. In our test, a finer set of wavevectors typically moved such a parameter by under 0.1, but by up to 0.4, and a frequency by up to 6%. No mode at these wavevectors has a negative Grüneisen parameter.", "Zero-point motion changes the static crystal's volume by +0.81%, and warming to 300 K by a further +0.38%, which makes 11.12 Å³ per atom. That takes the bulk modulus from the static crystal's 155.2 GPa to 148.4. The heat capacity at 300 K is 17.4 J/(K·mol of atoms) at constant volume, and 17.6 at constant pressure.", "The calculated modes' frequencies follow, in cm⁻¹ at the volume of 0 K, with each one's Grüneisen parameter under an even pressure in brackets. At H: 6 × 109 (0.94), 114 (1.68), 115 (1.69), 2 × 118 (1.75), 2 × 118 (1.76), 6 × 159 (2.68), 2 × 165 (2.65), 2 × 165 (2.66), 6 × 191 (1.27), 4 × 192 (1.76), 2 × 198 (2.35), 6 × 199 (1.90), 6 × 209 (0.70), 6 × 221 (1.49), 2 × 245 (1.38), 2 × 245 (1.73), 2 × 246 (1.74), 253 (1.99), 253 (1.98), 6 × 260 (1.70), 3 × 277 (1.51), 3 × 277 (1.50), 6 × 282 (1.45), 4 × 289 (2.01), 2 × 291 (1.04), 3 × 301 (1.51), 3 × 301 (1.50), 3 × 314 (1.45), 3 × 314 (1.46), 3 × 323 (1.09), 3 × 323 (1.10), 2 × 327 (0.97), 2 × 328 (0.97), 342 (1.48), 343 (1.48), 6 × 345 (1.33), 6 × 351 (1.57), 4 × 367 (1.41), 6 × 369 (1.35), 2 × 372 (1.02), 6 × 408 (0.95), 3 × 411 (1.19), 3 × 412 (1.19), 3 × 456 (0.91), 3 × 457 (0.91), 4 × 466 (0.63), 2 × 482 (0.61), 6 × 489 (0.78), 3 × 500 (0.54), 3 × 500 (0.55), 6 × 536 (0.81), 4 × 545 (0.65), 554 (0.80), 555 (0.80), 6 × 572 (0.53), 6 × 596 (0.62), 2 × 801 (1.05), 2 × 802 (1.05), 6 × 813 (0.92), 2 × 820 (0.99), 2 × 820 (1.00), 6 × 829 (0.93), 3 × 836 (0.94), 3 × 836 (0.93), 842 (0.99), 843 (0.99), 6 × 846 (0.84), 3 × 886 (0.92), 3 × 887 (0.92), 2 × 937 (0.81), 6 × 966 (0.79).", "In DFT the crystal is stable at the wavevectors that were calculated, near the volume that zero-point motion gives it, and hasn't been tested elsewhere. It is stable throughout the zone in the learned potential PET-OMat, on a structure that the potential relaxed and DFT didn't. Left out are defects, melting and other changes of phase, and any anharmonicity beyond the modes' shift with strain. The spins keep their order at 0 K, so what its loss does to the volume, which makes Invar and other magnets shrink, is left out too."], "on_the_method": {"caveats": ["The wavevectors were chosen by the learned potential PET-OMat, which gives 9.1 × 10⁻⁶/K for the mean coefficient, on a structure that the potential relaxed and DFT didn't. In our tests on smaller cells such a set typically missed a denser one's mean coefficient by 1%, and one time in ten by 4%.", "For the middle third (373 cm⁻¹, 74% on O) those are 1.21 and 2.6, and for the highest (732 cm⁻¹, 73% on O) 0.77 and 0.9. In our test, a finer set of wavevectors typically moved such a parameter by under 0.1, but by up to 0.4, and a frequency by up to 6%."]}}, "run_times": {"this_calculation": ["The learned potential PET-OMat, relaxation, and quasi-harmonic phonons in supercells (80-atom unit cell): 3.2 min on 16 vCPUs (AMD EPYC).", "r²SCAN+U single point, 46 runs (160 atoms, spin-polarised): from 56 s (3×3×3 k-mesh) to 8.3 min (12 k-points) on 16 vCPUs, summing to 2.5 h.", "Together these used 42 vCPU-hours."]}}